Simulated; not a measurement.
{"formula": "K3Ba3IrO8", "space_group": "R-3m", "property": "Bader charges", "method": {"name": "r²SCAN, with Bader's analysis of the density", "program": "our DFT code", "known_error": "In our tests on over 100 crystals, our DFT code's and VASP's mean charges of an element differed by 0.01 e in the median, and by about 0.3 e at most, in perchlorates, where our DFT code's match a calculation with all the electrons."}, "notes": ["Sites are numbered by element in the order of the structure's list, and are given only where an element's atoms differ by 0.05 e or more.", "A Bader charge is not an oxidation state: in a salt it's usually smaller, and in an alloy it also counts how the atoms share the space.", "Our own script averages the atoms' charges, and gives any maximum of the density on a bond between two like atoms of a non-metal or metalloid to those atoms.", "Electrons between the atoms, as in an electride, count as an atom's unless the density has a maximum there.", "The values leave out spin–orbit coupling.", "The remaining notes are on the crystal's structure and ground state.", "Without a U, r²SCAN can turn an insulating oxide or halide with moments into a metal.", "The magnetic orders were compared without spin–orbit coupling, which is strong on Ir, and can change which is lowest.", "r²SCAN can give a metal moments that are too large, or that the real one lacks, and can choose the wrong order."], "caution": "The crystal's structure or ground state is in some doubt; see the notes after the results.", "values": {"mean_charges_e": {"K": 0.83, "Ba": 1.53, "Ir": 2.33, "O": -1.18}, "charges_of_unlike_sites_e": {"O1": -1.4, "O2": -1.1}, "mean_basin_volumes_Å3": {"K": 20.0, "Ba": 25.3, "Ir": 10.7, "O": 16.4}}, "structure": {"cell": {"a": 7.487, "c": 18.578}, "sites": [["K", "9d", 0.5, 0, 0.5], ["Ba", "9e", 0.5, 0, 0], ["Ir", "3a", 0, 0, 0], ["O", "6c", 0, 0, 0.2602], ["O", "18h", 0.1231, 0.8769, 0.0588]], "relaxed_in": "r²SCAN", "starting_structure": "a calculated one from the Alexandria database"}, "ground_state": {"method": "r²SCAN", "program": "our DFT code", "energy_above_hull_meV_per_atom": 72, "magnetic_order": "ferromagnetic"}, "notes_on_the_results": {"notes": ["The basins leave out 8% of the cell, where the density is under 0.001 electrons per bohr³.", "The remaining notes are on the crystal's structure and ground state.", "The Ir ions lie on a symmetry axis and, by a rough count from the net moment, may have their d level partly filled. Uniform strains that split it led to no clearly lower state, but no run started from a Jahn–Teller distortion that alternates from ion to ion. So r²SCAN could have missed a gap that needs such a distortion, or an order of the orbitals or charges.", "The ground state's Fermi level lies about 0.1 eV below a gap of about 0.5 eV, with 1 hole between them for every 15 atoms."]}, "run_times": {"this_property": ["Our DFT code, r²SCAN single point with Bader charges (15 atoms, 8×8×8 k-mesh, spin-polarised): 79 s on 16 vCPUs (Intel Xeon)."]}}